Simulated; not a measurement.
{"step": "RuO(OH)* + H* → RuO* + H2O*", "face": "RuAl(100)", "about": "Part of a network of reactions for the thermal atomic layer deposition of RuAl on itself. The slab was cut from the crystal at rev-vdW-DF2's lattice (a = 2.993 Å), and is 8.8 Å thick, with its lowest 57% of atoms held and Al outermost. In rev-vdW-DF2 it had the lowest surface energy of 8 endings of 5 low-index faces that aren't polar, each in its smallest cell, at chemical potentials midway between those of the film's equilibria with its two neighbouring solids. In rev-vdW-DF2's tests of this slab with Cl, CO and an adatom, a finer k-mesh than the energies' moved an energy of adsorption by up to 0.02 eV (0.9%), a wider cell (where the site was the same) by 0.02 eV (0.9%), and more held layers by 0.02 eV (1.2%), where the percentages are of those energies' mean size.", "method": "Plane-wave PAW DFT in our DFT code. rev-vdW-DF2 made the structures and vibrations, from starts that learned potentials proposed, and r²SCAN+rVV10, optB88-vdW and RPBE are single points on those structures. optB88-vdW is close kin to rev-vdW-DF2, so their agreement shows little, and RPBE has no dispersion, so it binds large fragments too weakly. A star marks what is adsorbed. Each fragment is alone in its cell on a clean face, where a film that grows is crowded and rough. Energies are electronic, with no zero-point energy unless they say so. The slab is Al48Ru36, with its lowest 48 atoms held, in a cell of 1.07 nm² by 25 Å, with a dipole correction. Its k-mesh is 2×2 shifted for structures and 3×3 for energies, which are extrapolated from a Gaussian smearing of 0.2 eV. Each energy had a search for lower electronic states. rev-vdW-DF2's also tested for a magnet, and the other methods have spin only where it found one. Wavenumbers are with the slab held still, so by the reduced mass the stretch of a bond to one of its atoms is too low, by up to about half where that atom is much the lighter. Reactants and products are each at their lowest found, and apart, from runs that aren't among those timed here. Atoms count as bonded within 1.22 times the sum of their covalent radii plus 0.1 Å, and hollows of different stacking aren't told apart.", "search": "The learned potential PET-MAD began 36 scans and 80 guesses with the bonds half made, and refined the lowest. Another learned potential climbed from 32 copies of the lowest tops. DFT tried 2 of the lowest paths, and a lower one may exist. Moves between sites and conformers are taken to be faster than the step. One calculator jumped between all these structures, which is the likely cause of any warning on its trajectory's energy.", "known_errors": ["Against 15 barriers of small molecules on Ru, Rh, Ir and NiAl, derived from measurements (three are those of functionals that match molecular beams, one of them RPBE), the mean absolute error was 0.41 eV (46% of the mean size) in rev-vdW-DF2, 0.50 (55%) in r²SCAN+rVV10, 0.35 (39%) in optB88-vdW and 0.16 (18%) in RPBE. On average rev-vdW-DF2 put the 7 from the gas 0.56 eV (77%) too low, the 5 splittings on the surface 0.29 eV (31%) too low and the 3 recombinations 0.28 eV (22%) too high. In rev-vdW-DF2, 29 differences between them of over 0.2 eV (0.87 on average) were 58% off, and 86% had the right sign. So rev-vdW-DF2 missed our pass mark (0.2 eV and 25%, with differences under 50% off and 85% right in sign). RPBE met it. Trends between faces are barely tested. No measured case had a halogen, a precursor or a large ligand, or was on Mo or a silicide.", "In all 26 whole reactions that were checked against tabulated enthalpies (of metal halides, carbonyls and RuO₄), all four methods put the way from the gaseous precursor to the film too far uphill, by a mean 1.6 to 1.9 eV a molecule (47% to 57% of the mean size). Their spread doesn't show this error, and how it's shared among the steps is unknown.", "A random 162 steps were searched again on PET-MAD alone, about three times as hard and from another seed. In rev-vdW-DF2 its top was over 0.1 eV lower (about 14% of a typical barrier) in 24, and that much higher in 11. Only 10 of the lower ones were converged saddles that lead to the products, and those were at most 0.5 eV lower.", "As a test of the program alone, VASP made r²SCAN+rVV10 single points on the same structures for 1099 steps of smaller fragments without spin. Its barriers differed from our DFT code's by a mean 0.004 eV (0.6% of their mean size), and by at most 0.03."], "outcome": "On the lowest proposed path DFT couldn't converge this step's saddle, so the barrier is only an estimate, which may be too high or too low. The top is no stationary point: DFT relaxed it with its reacting coordinates held where PET-MAD's path was highest, and with springs on any other bond within the adsorbate that was about to part. ", "reaction_energy_eV": {"rev-vdW-DF2": 1.01, "r²SCAN+rVV10": 1.1, "optB88-vdW": 1.13, "RPBE": 1.04, "range": "0.12 eV, 11% of their mean size (0.12 eV without RPBE)", "signs": "agree"}, "in_rev-vdW-DF2": {"apart": {"RuO(OH)*": "Ru to 4 Al and 1 Ru; O to 1 Al (×2)", "H*": "H to 1 Al", "RuO*": "Ru to 4 Al and 1 Ru; O to 2 Al", "H2O*": "O to 1 Al"}, "at_the_top": {"bonds_to_the_slab_Å": {"Ru1–Al(s)": [2.32, 2.33, 2.68, 2.7], "Ru1–Ru(s)": [2.76], "O2–Al(s)": [1.93], "O4–Al(s)": [1.91, 1.92]}, "own_bonds_Å": {"O2–H3": 0.98, "Ru1–O4": 2.03, "O2–H5": 1.25}, "bader_charge_e": -3.14, "bader_charges_e": {"Ru1": -1.22, "O2": -1.29, "H3": 0.56, "O4": -1.45, "H5": 0.28}, "work_function_eV": {"clean": 3.36, "with_it": 3.64}, "d_band_centre_of_the_bonded_atoms_when_clean_eV": -1.24, "largest_move_of_a_slab_atom_Å": 0.24, "wavenumbers_cm-1": "1273i 104 122 175 191 199 306 339 346 389 502 613 849 1136 3599", "structure_Å": "Ru1 0.00 0.00 1.36; O2 -2.58 2.60 1.87; H3 -2.50 2.99 2.76; O4 1.67 -1.14 1.53; H5 -1.75 1.69 1.66; Ru(s) 0.39 -0.27 -1.36; Al(s) -1.78 -0.83 0.11; Al(s) 0.91 -2.25 0.18; Al(s) 0.10 1.94 0.10; Al(s) 2.40 0.00 0.18; Al(s) -2.51 3.44 0.14"}}, "notes_on_the_results": {"doubts": ["The minimum just after the top lies 0.26 eV below the products apart, so the way back from there is that much higher."]}, "run_times": ["a search for a fragment's poses with the learned potential PET-MAD (88 atoms): 347 s on 16 vCPUs (AMD EPYC).", "a search for a step's saddles with the learned potential PET-MAD (89 atoms): 3,460 s on 16 vCPUs (AMD EPYC).", "rev-vdW-DF2 search for a saddle and its ends in our DFT code, with the learned potential PET-MAD choosing the steps (89 atoms): 3,047 s on 16 vCPUs (AMD EPYC).", "rev-vdW-DF2 relaxation of a slab in our DFT code (84 atoms): 28 s on 16 vCPUs (AMD EPYC).", "rev-vdW-DF2 single point on a slab in our DFT code, with a search for lower electronic states, 3 runs (84 to 89 atoms): 19 to 389 s each on 16 vCPUs (AMD EPYC).", "r²SCAN+rVV10 single point on a slab in our DFT code, with a search for lower electronic states, 2 runs (84 to 89 atoms): 89 to 132 s each on 16 vCPUs (AMD EPYC).", "optB88-vdW single point on a slab in our DFT code, with a search for lower electronic states, 2 runs (84 to 89 atoms): 42 to 51 s each on 16 vCPUs (AMD EPYC, Intel Xeon).", "RPBE single point on a slab in our DFT code, with a search for lower electronic states, 2 runs (84 to 89 atoms): 21 to 52 s each on 16 vCPUs (AMD EPYC).", "searches for saddles and their ends with a learned potential, and not DFT (89 atoms): 28 s on one shared H100.", "rev-vdW-DF2 force constants of an adsorbate by finite differences in our DFT code (89 atoms): 448 s on 16 vCPUs (AMD EPYC)."]}